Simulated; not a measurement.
{"formula": "Rb2NiCl7", "space_group": "C2/c", "property": "orbital make-up of the electronic states", "method": {"name": "r²SCAN+U+rVV10 (U = 2.4 eV on Ni), with Löwdin's projections of the states", "program": "our DFT code", "known_error": "In our tests on eleven compounds of Cr to Ni, VASP's U, which acts on other orbitals than our DFT code's, gave the d states 1 to 9 points more of the valence edge, in one made the lowest empty state another band's, and moved the d states' centre up by up to 0.4 eV and the anion's p down by up to 0.6 in the five where those were compared, while another choice of orbitals often changes a share by 10 to 60% of itself."}, "notes": ["Our DFT code projects the states on free atoms' orbitals, made orthogonal by Löwdin's method, and our own script averages over energy, so counts and shares are approximate.", "A shell's centre is the mean energy of the middle 80% of its filled states, over all its element's atoms, and its marks are the means around their 10% and 90% points. Its count includes its share of the bonds, so a formally empty shell has one too.", "Energies are from the valence-band top, and states are counted down to −12 eV, or −17 for Rb 4p and Cl 3p. A shell may have gaps between its marks, so its centre is a mean and needn't be a level. Weight in a distant band can pull a mark far out, and the centre too.", "The U lowers the filled states of the shell that it acts on and raises the empty ones, so these figures depend on its size.", "The shares of the highest filled and the lowest empty state are means over any states that are degenerate with them. Those within 0.3 eV can differ, since a flatter band nearby can outweigh that state.", "The rest of the states lies in shells that aren't named, such as most elements' outer s, or in no orbital, as between the atoms. Most metals' empty p shells aren't projected on, so their neighbours' counts and shares take in part of that weight.", "These states are calculated without spin–orbit coupling, which would split Rb 4p.", "The remaining notes are on the crystal's structure and ground state.", "In our tests on five chlorides and bromides, the gap in r²SCAN with a U was up to 1.5 eV too narrow.", "r²SCAN+U+rVV10 can choose the wrong magnetic order, or give one to a crystal that really has none."], "caution": "The crystal's structure or ground state is in some doubt; see the notes after the results.", "values": {"filled_shells": {"Rb 4p": {"electrons_per_atom": 6.0, "centre_eV": -8.87, "lower_mark_eV": -9.0, "upper_mark_eV": -8.8}, "Ni 3d": {"electrons_per_atom": 8.2, "centre_eV": -3.24, "lower_mark_eV": -4.5, "upper_mark_eV": -1.0}, "Cl 3p": {"electrons_per_atom": 5.4, "centre_eV": -1.71, "lower_mark_eV": -4.2, "upper_mark_eV": -0.3}}, "shares_within_0.3_eV_of_the_valence_band_top_percent": {"Cl 3p": 96, "Ni 3d": 3, "the rest": 1}, "shares_within_0.3_eV_of_the_conduction_band_bottom_percent": {"Cl 3p": 73, "Ni 3d": 24, "the rest": 3}, "shares_of_the_highest_filled_state_percent": {"Cl 3p": 96, "Ni 3d": 3, "the rest": 1}, "shares_of_the_lowest_empty_state_percent": {"Cl 3p": 71, "Ni 3d": 26, "the rest": 3}, "other_spins_edge_below_the_valence_band_top_eV": 0.05, "other_spins_edge_above_the_conduction_band_bottom_eV": 1.47, "top_and_bottom_have_opposite_spins": false}, "structure": {"cell": {"a": 10.69, "b": 9.399, "c": 11.174, "beta": 100.83}, "sites": [["Rb", "8f", 0.1933, 0.0323, 0.0392], ["Ni", "4e", 0, 0.2777, 0.25], ["Cl", "4e", 0, 0.0296, 0.25], ["Cl", "8f", 0.0048, 0.3357, 0.6588], ["Cl", "8f", 0.0848, 0.2898, 0.4451], ["Cl", "8f", 0.1927, 0.3252, 0.2069]], "relaxed_in": "r²SCAN+U+rVV10 (U = 2.4 eV on Ni)", "starting_structure": "a calculated one from the Alexandria database"}, "ground_state": {"method": "r²SCAN+U+rVV10", "program": "our DFT code", "energy_above_hull_meV_per_atom": 106, "magnetic_order": "ferromagnetic", "kind_of_order_is_decided_in_this_method": false}, "notes_on_the_results": {"notes": ["The highest energy at which Rb 4p holds most of the states is −8.78 eV, and the next band begins 3.00 eV above that.", "The remaining notes are on the crystal's structure and ground state.", "The magnetic order is undecided, since the lowest states are too close to rank with confidence.", "The gap depends on the order: in r²SCAN+U+rVV10 and on the same k-points, another state, with opposed spins and no net moment, has a gap that is 0.06 eV wider.", "The electrons with a U may settle in several states, and this is the lowest that a search found in this cell."]}, "run_times": {"this_property": ["Our DFT code, r²SCAN+U+rVV10 single point with density of states (20 atoms, 48 k-points, 320-point k-mesh for the density of states, spin-polarised): 2.8 min on 16 vCPUs (Intel Xeon)."]}}